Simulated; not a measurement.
{"formula": "CaZnOS", "space_group": "P6_3mc", "property": "relaxed structure and ground state", "method": {"name": "vdW-DF2", "program": "VASP 6.6.1", "in_general": "The crystal is relaxed with density functional theory in VASP, a plane-wave PAW code, using vdW-DF2, a nonlocal van der Waals functional, with spin. DFT starts from a learned potential's guess (PET-MAD or PET-OMat) where that lies near the starting structure, and from the starting structure too where the guess goes far. A few collinear magnetic orders are tried wherever a moment survives, and the relaxation keeps the starting symmetry unless such an order lowers it. All this is at 0 K, for perfectly ordered crystals, without zero-point energy, spin–orbit coupling or a Hubbard U. VASP gives the energies, forces and stresses, and our own optimiser moves the atoms and the cell, with the stress corrected for the finite cutoff."}, "structure": {"cell": {"a": 3.825, "c": 11.747}, "sites": [["Ca", "2b", "1/3", "2/3", 0], ["Zn", "2a", 0, 0, 0.2283], ["O", "2a", 0, 0, 0.0616], ["S", "2b", "1/3", "2/3", 0.314]], "relaxed_in": "vdW-DF2", "starting_structure": "a calculated one from the Materials Project", "before_relaxation": {"space_group": "P6_3mc", "cell": {"a": 3.779, "c": 11.515}, "sites": [["Ca", "2b", "1/3", "2/3", 0], ["Zn", "2a", 0, 0, 0.2287], ["O", "2a", 0, 0, 0.0609], ["S", "2b", "1/3", "2/3", 0.3107]]}}, "values": {"volume_Å3_per_atom": 18.61, "density_g_per_cm3": 3.42, "formation_energy_eV_per_atom": -2.115, "band_gap_eV": 2.41, "least_direct_gap_eV": 2.41, "magnetic_order": "none"}, "notes_on_the_results": {"notes": ["Relaxed CaZnOS: space group P6_3mc, 8 atoms in the primitive cell, 18.61 Å³ per atom, 3.42 g/cm³", "Neighbours: Ca has 3 O at 2.32 Å and 3 S at 3.11 Å [CaO₃S₃ octahedron, angles 76 to 111°; 1 more S at 3.69 Å]. Zn has 1 O at 1.96 Å and 3 S at 2.43 Å [ZnOS₃ tetrahedron, angles 104 to 114°]. O has 1 Zn at 1.96 Å and 3 Ca at 2.32 Å. S has 3 Zn at 2.43 Å and 3 Ca at 3.11 Å. The shortest Ca–Zn distance is 3.47 Å, Ca–Ca 3.83 Å and Zn–Zn 3.83 Å.", "Formation energy: −2.115 eV per atom, from fcc Ca (space group Fm-3m), hcp Zn (space group P6_3/mmc), O₂ molecules and orthorhombic S₈ (space group Fddd).", "Magnetism: no moments survive from a start with parallel spins.", "Band gap (vdW-DF2): 2.41 eV, direct, at Γ."]}, "run_times": {"this_calculation": ["VASP, vdW-DF2 single point, 2 runs (8 atoms): 34 s (50 k-points, spin-polarised, light settings) and 34 s (192 k-points) on 16 vCPUs (AMD EPYC).", "The learned potential PET-OMat, finite-difference Hessian to precondition DFT's relaxation (8 atoms): 9 s on 4 vCPUs (Intel Xeon).", "VASP, vdW-DF2 relaxation (8 atoms, 50 k-points, 3 steps): 78 s on 16 vCPUs (AMD EPYC).", "VASP, vdW-DF2 single point with band energies (8 atoms, 72 k-points, bands at 66 k-points): 52 s on 16 vCPUs (AMD EPYC).", "Together these used 53 vCPU-minutes."]}}